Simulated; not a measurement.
{"formula": "SrTiO3", "space_group": "Imma", "property": "dielectric response", "method": {"name": "r²SCAN perturbation theory, at 0 K", "program": "dft", "known_error": "In our tests against measurements, in r²SCAN, electronic permittivities over 5, in transition metals' compounds, were typically 16% too high (12 crystals)."}, "notes": ["The indices and the reflectance, at normal incidence, hold well below the gap and above the vibrations, and the polarisability is by Clausius and Mossotti's relation. A single permittivity is a mean over directions, and the single index and the reflectance follow from the mean electronic permittivity. The principal indices are listed lowest first, and the birefringence is their spread.", "Tensors have x along a and y in the plane of a and b, and a Born tensor is that of the atom at its site's listed position, with a row for each direction of the field. An element's sites are numbered in the structure's order.", "The listed frequencies are harmonic, at Γ and transverse, with each degenerate set given once, and a negative one is imaginary. Stability away from Γ wasn't calculated.", "The remaining notes are on the crystal's structure and ground state.", "The gap in r²SCAN is typically 20 to 30% too narrow, by our tests."], "values": {"static_permittivity": null, "electronic_permittivity": 5.65, "ionic_permittivity": null, "refractive_index": 2.38, "principal_refractive_indices": [2.375, 2.376, 2.378], "birefringence": 0.003, "reflectance_below_the_gap": 0.166, "electronic_polarisability_Å3_per_formula_unit": 8.64, "static_permittivity_tensor": null, "electronic_permittivity_tensor": [[5.64, 0, 0], [0, 5.64, 0], [0, 0, 5.65]], "born_charges_e": [{"site": "Sr", "mean": 2.51, "tensor": [[2.51, 0, 0], [0, 2.5, 0], [0, 0, 2.52]]}, {"site": "Ti", "mean": 7.13, "tensor": [[7.12, 0, 0], [0, 7.13, 0.21], [0, -0.22, 7.14]]}, {"site": "O1", "mean": -3.21, "tensor": [[-1.98, 0, 0], [0, -5.66, 0], [0, 0, -2.0]]}, {"site": "O2", "mean": -3.21, "tensor": [[-3.82, 0, -1.84], [0, -1.98, 0], [-1.83, 0, -3.83]]}], "infrared_active_frequencies_cm-1": [-91, -88, -84, 163, 163, 166, 252, 264, 433, 433, 530, 531, 534], "permittivity_that_each_adds": null, "other_optical_frequencies_cm-1": [20, 23, 84, 138, 139, 143, 256, 432, 443, 445, 447, 471, 473, 835], "highest_polar_longitudinal_frequency_cm-1": 768}, "measured": ["The measured highest infrared-active phonon that isn't an LO mode is 546 cm⁻¹, at room temperature, by infrared reflectivity, on a bulk crystal, for the crystal whose published structure has space group Pm-3m (Xu et al., Nature Communications, 2024).", "The measured static permittivity is 316.3, at room temperature, by microwave cavity resonance, on a single crystal, for the crystal whose published structure has space group Pm-3m (Zhao et al., arXiv:2008.07088, 2020).", "The measured electronic permittivity is 5.1, for light of 0.9 eV, at 300 K, by ellipsometry, on a single crystal, for the crystal whose published structure has space group Pm-3m (Rössle et al., arXiv:1309.1245, 2013).", "The measured refractive index is 2.264, for light of 2,000 nm, by minimum deviation in a prism, on a single crystal, for the crystal whose published structure has space group Pm-3m (Bond, Journal of Applied Physics, 1965).", "A measured frequency includes anharmonicity, which a harmonic one leaves out, and a mode that the measurement doesn't see can lie higher.", "A static permittivity can change greatly with temperature where a phonon is soft.", "An index that is measured with visible or near-infrared light lies above its long-wavelength limit, and the more so the nearer the light is to the gap.", "Measured on SrTiO3 (cubic perovskite, Pm-3m): electronic permittivity 5.1 (single crystal, ellipsometry).", "Measured on SrTiO3 (Pm-3m): electronic permittivity 6.1 (from refractive index squared).", "Measured on SrTiO3 (cubic perovskite, Pm-3m): highest zone-centre phonon 546 cm⁻¹ (earlier experimental reports).", "Measured on SrTiO3 (cubic perovskite, Pm-3m): highest zone-centre phonon 546.1 cm⁻¹ (single crystal, 300 K, FTIR reflectivity).", "Measured on SrTiO3 (Pm-3m): refractive index 2.41 (visible light).", "Measured on SrTiO3 (phase not stated): size of the birefringence 0.001 (single crystal, 99% 18O-substituted, ferroelectric, approximate low-temperature maximum, zero field, rotating analyzer).", "Measured on SrTiO3 (phase not stated): size of the birefringence 0.0024 (single crystal, fully 18O-substituted, approximate low-temperature maximum, under 1.40 kV/cm along [110], rotating analyzer)."], "structure": {"cell": {"a": 5.522, "b": 7.805, "c": 5.53}, "sites": [["Sr", "4e", 0, 0.25, 0.5003], ["Ti", "4a", 0, 0, 0], ["O", "4e", 0, 0.25, 0.0228], ["O", "8g", 0.25, 0.5115, 0.25]], "relaxed_in": "r²SCAN", "starting_structure": "a calculated one from the Open Quantum Materials Database"}, "ground_state": {"method": "r²SCAN", "program": "dft", "energy_above_hull_meV_per_atom": 0, "magnetic_order": "none"}, "notes_on_the_results": {"notes": ["The static permittivity is too unsure to count as a result. A vibration at Γ is imaginary, at 91i cm⁻¹, so in r²SCAN the crystal would distort, unless zero-point motion or heat holds it. The ions' response holds only at a minimum. Moving the atoms along the vibration at 91i cm⁻¹ would lower the space group to Ima2. From the electrons and the real vibrations alone, the static permittivity would be 7.58 along a, 7.47 along b and 7.06 along c, with a mean of 7.37.", "The lowest optical vibration's kinetic energy is 66% O and 31% Ti, and the highest one's 100% O.", "By site, the lowest vibration's kinetic energy is 44% O2, 31% Ti and 21% O1.", "The structure's symmetry forbids piezoelectricity.", "The remaining notes are on the crystal's structure and ground state.", "The crystal's relaxation began in space group Pnma with 20 atoms in the primitive cell, and ended within 0.03 Å of the higher symmetry of space group Imma."]}, "run_times": {"this_property": ["r²SCAN DFPT Γ-point phonons, permittivity and Born charges with their ground state (10 atoms, 5×5×5 k-mesh, further k-points of its own for the field's response): 18 s on 16 vCPUs (AMD EPYC)."]}}